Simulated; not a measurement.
{"formula": "Hf3ZrO8", "space_group": "I-42m", "property": "point defect", "of": {"defect": "Zr on Hf's site", "site": ["Hf", "4d", 0, 0.5, 0.25]}, "method": {"name": "r²SCAN supercell at one k-point, searched from several starting structures in PBEsol, corrected for its size, and set against HSE06's band edges", "program": "VASP 6.6.1, with our DFT code for the band edges and the permittivity, and pydefect 0.10.1 for the correction", "known_error": "This sort of defect wasn't checked systematically, but donors' levels deeper than 0.1 eV were 0.4 eV from measured ones on average, and anion vacancies' 0.6 eV; formation energies were 0.5 eV off for Schottky and Frenkel pairs, nearly all in halides, and a like calculation of neutral oxygen vacancies was 0.8 eV off."}, "notes": ["The remaining notes are on the crystal's structure and ground state.", "The gap in r²SCAN is typically 20 to 30% too narrow, by our tests."], "caution": "Some of these results are doubtful; see the notes after them.", "structure": {"cell": {"a": 5.067, "c": 10.419}, "sites": [["Hf", "2a", 0, 0, 0], ["Hf", "4d", 0, 0.5, 0.25], ["Zr", "2b", 0, 0, 0.5], ["O", "8i", 0.2487, 0.2487, 0.0985], ["O", "8i", 0.2498, 0.2498, 0.3478]], "relaxed_in": "r²SCAN", "starting_structure": "an ordered model of a disordered alloy, made by putting other elements into a structure from the Materials Project or the Crystallography Open Database and relaxing it with the learned potential PET-OMat"}, "values": {"stable_charges": null, "transition_levels": null, "formation_energy_with_fermi_level_at_valence_band_top_eV": null, "formation_energy_with_fermi_level_in_mid_gap_eV": null}, "ground_state": {"method": "r²SCAN", "program": "our DFT code", "energy_above_hull_meV_per_atom": 43, "magnetic_order": "none"}, "notes_on_the_results": {"notes": ["Charges from +2 to −4 were calculated, in a supercell of 60 atoms whose images lie 9.6 Å apart. There, at one mean-value k-point, away from Γ, VASP relaxed 59 defect structures with PBEsol, and then, with r²SCAN, the best at each charge that the defect held. A relaxation stops, often at its first step in the second functional, once it is predicted to gain under 4 meV more in the first or 8 meV in the second, and that gain is counted. One that runs out of steps may have up to 50 meV left. The size correction (after Kumagai and Oba) uses a static permittivity of 17 to 129 by axis. Each of two sites of Hf had its own search through the charges. The numbers here are for the site Hf2, on which the defect costs least in PBEsol at a charge of 0.", "The band edges are HSE06's, by our DFT code, 6.2 eV apart. Aligned by the mean electrostatic potential, HSE06's valence-band top lies 0.68 eV below r²SCAN's, and its conduction-band bottom 0.45 eV above r²SCAN's, whose gap is 5.02 eV with the supercell's settings. These values leave out spin–orbit coupling, which hardly changes the ground state's gap. Unless it is said below, a deep level stays put while those edges move, so its depth changes by that edge's shift.", "The defect's levels aren't settled, since at a charge of −3 and −4 the whole cell rearranged. Started from the same rearrangement, the perfect supercell gains nothing that matters in PBEsol, so the rearrangement is the defect's own, and reaches too far for this cell.", "The study goes on without counting those runs of the defect, so none of the numbers below is settled. That leaves no calculated state at a charge of −3 and −4, though one there may be stable. It may lie far lower, so any formation energy below may be far too high, and any charge beyond those that were calculated is a guess. As the Fermi level rises through the gap, the defect's charge goes from +2 to 0, then −2. (+2/0) lies 1.17 eV above the valence-band top and 4.99 eV below the conduction-band bottom. It takes more than one electron at once (negative U), and there the charge +1 lies 0.57 eV higher. (0/−2) lies 5.34 eV above the valence-band top and 0.82 eV below the conduction-band bottom. It takes more than one electron at once (negative U), and there the charge −1 lies 0.42 eV higher.", "At a charge of 0, it has 8 O at 2.07 to 2.40 Å, where Hf had 8 O at 2.06 to 2.39 Å. At a charge of +2, it has 7 O at 2.01 to 2.31 Å, where Hf had 8 O at 2.06 to 2.39 Å (of which 1 O is now 2.64 Å away), and lies 0.3 Å off the site, and one O atom has moved 1.2 Å off its site. At a charge of −2, it has 7 O at 2.11 to 2.38 Å, where Hf had 8 O at 2.06 to 2.39 Å (of which 1 O is now 3.18 Å away), and lies 0.3 Å off the site.", "Formation energy, not settled: 0.12 eV with the Fermi level in mid-gap (−2.21 eV at the valence-band top and −1.52 eV at the conduction-band bottom), under the conditions of growth that favour the defect most, with chemical potentials, counted from the elements at 0 K, of −0.39 eV for Zr and −0.57 eV for Hf, in equilibrium with solid ZrO₂ from the Materials Project. Where the energy is below zero, the defect would form until it had moved the Fermi level. These energies put the crystal 43 meV per atom above its competing phases of other formulas, so it is taken as level with them, which narrows the chemical potentials' range or fixes them.", "At a charge of −2 the defect can capture a hole from the valence-band top, which frees 4.92 eV. Its luminescence isn't settled, since its levels aren't, so these numbers are only for information. The atoms then move, by 3.4 amu^½ Å in mass-weighted distance, and give 0.92 eV to phonons, so the emission peaks at 4.00 eV. Of that relaxation, 0.31 eV is the correction for the cell's size, mostly for the ions' polarisation beyond it. The motion and its forces are only those within the cell. By the forces that set off that motion, the phonons' mean energy is 55 meV, and so the Huang–Rhys factor is 17. That makes the band 0.53 eV wide at half its height in the cold, and 0.60 eV at 300 K. The two states' parabolas cross 4.4 eV up, which is the classical barrier to capture without light. Any error in HSE06's gap passes into these energies. This capture is at the level (−1/−2), 4.92 eV above the valence-band top and 1.23 eV below the conduction-band bottom. That isn't among the levels above, since the state at a charge of −1 misses being stable by 0.42 eV where it comes nearest. In that state, with one unpaired electron and 57% of the atoms' spin on two Zr, it has 7 O at 2.10 to 2.35 Å, where Hf had 8 O at 2.06 to 2.39 Å (of which 1 O is now 3.04 Å away), and lies 0.3 Å off the site.", "At a charge of −2, −3 and −4 at least one starting structure didn't settle, or rearranged the whole cell, and is left out. Where Zr has a partly filled d or f shell, its levels are less sure, since r²SCAN misplaces such a shell.", "The levels on the other site are only for information, and are from r²SCAN's energies, counted from HSE06's valence-band top. On Hf1 it costs 0.01 eV more in mid-gap, and has (+2/0) at 1.13 eV; (0/−2) at 5.25 eV, though that isn't settled. On Hf1 the levels aren't settled, since at a charge of −3 and −4 the whole cell rearranged. Started from the same rearrangement, the perfect supercell gains nothing that matters in PBEsol, so the rearrangement is the defect's own, and reaches too far for this cell. So a lower state on another site may have been missed.", "These further numbers aren't settled. States at a charge of −3 and −4 aren't counted, since the whole cell rearranged. If they are counted, then by r²SCAN's own states, at +2, +1, 0, −1, −2, −3 and −4, (0/−3) lies 0.88 eV below the conduction-band bottom, and (−3/−4) lies 0.61 eV below the conduction-band bottom.", "An electron that might trap itself beside it wasn't sought. This Zr has no valence electron left to give once the defect's charge is 0, so at +2 the further holes are on the host's atoms, some of which may have formed a new bond. Only the nearest neighbours are listed, so longer bonds may be left out. An element's sites are numbered in the order in which the structure lists them."]}, "run_times": {"this_property": ["Our DFT code, HSE06 single point with band energies (12 atoms, 75 k-points, bands at 6 k-points): 74 s on 16 vCPUs (AMD EPYC).", "Our DFT code, r²SCAN single point with band energies (12 atoms, 147 k-points, bands at 4 k-points): 9 s on 4 vCPUs (AMD EPYC).", "Our DFT code, r²SCAN DFPT Γ-point phonons, permittivity and Born charges with their ground state (12 atoms, 75 k-points, further k-points of its own for the field's response): 20 s on 16 vCPUs (AMD EPYC).", "pydefect, finite-size charge corrections, 77 runs: 2 to 5 s each on 4 vCPUs, summing to 3.2 min.", "Its runs, timed or not, include those on the perfect crystal, and any on an element, but not those behind its hull of competing phases."]}}